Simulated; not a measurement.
{"formula": "LiAgBi2S4", "space_group": "P2/m", "property": "refractive index and optical absorption", "method": {"name": "r²SCAN by independent particles, moved to HSE06's gap, without excitons, local fields, phonons or spin–orbit coupling", "program": "dft", "known_error": "In our tests on 54 crystals with direct gaps over 1.2 eV, it missed the refractive index measured below the gap by 3% on average, while Abbe numbers were about a quarter too high, and absorption near the edge was often only half the measured."}, "notes": ["If p, d or f levels of Bi form a band edge, spin–orbit coupling mixes them, which can brighten a weak or forbidden transition, though not one that parity forbids, and can shrink the spread between polarisations.", "The onsets share the error of HSE06's gap. In our tests on 56 compounds of Tl, Pb or Bi, HSE06 without spin–orbit coupling missed the measured gap by 0.5 eV on average, and was usually too wide.", "Coordinates of k are in the reciprocal axes of the conventional cell.", "The remaining notes are on the crystal's structure and ground state.", "r²SCAN puts Cu's and Ag's filled d levels too high, so such a compound's gap is typically 0.6 to 1.1 eV too narrow, and can close.", "With spin–orbit coupling a gap in r²SCAN is usually too narrow, so it needn't be nearer the real one than the gap without."], "caution": "Some of these results are doubtful; see the notes after them.", "structure": {"cell": {"a": 6.781, "b": 3.995, "c": 6.927, "beta": 110.18}, "sites": [["Li", "1a", 0, 0, 0], ["Ag", "1f", 0, 0.5, 0.5], ["Bi", "1e", 0.5, 0.5, 0], ["Bi", "1g", 0.5, 0, 0.5], ["S", "2m", 0.2418, 0, 0.7474], ["S", "2n", 0.2421, 0.5, 0.2447]], "relaxed_in": "r²SCAN", "starting_structure": "a calculated one from the Alexandria database"}, "values": {"refractive_index_at_long_wavelengths": 3.41, "electronic_permittivity": 11.6, "refractive_index_at_589_nm": 4.23, "refractive_index_at_589_nm_by_polarisation": {"perpendicular to the bc plane": 3.97, "along b": 4.35, "along c": 4.35}, "birefringence_at_long_wavelengths": 0.162, "birefringence_at_589_nm": 0.379, "abbe_number": null, "onset_of_direct_absorption_at_1_per_μm_eV": 1.97, "onset_above_band_gap_eV": 0.78, "onset_of_direct_absorption_at_10_per_μm_eV": 2.42, "direct_absorption_at_589_nm_per_μm": 1.7, "efficiency_of_an_ideal_solar_cell_0.5_μm_thick_by_direct_absorption_percent": 11.6}, "ground_state": {"method": "r²SCAN", "program": "dft", "energy_above_hull_meV_per_atom": 8, "magnetic_order": "none"}, "notes_on_the_results": {"notes": ["Every transition is moved up by 0.27 eV, which makes the least direct gap 1.94 eV, as in HSE06. The band gap in HSE06 is 1.19 eV, and without phonons nothing is absorbed between the two.", "The transition across r²SCAN's least direct gap, at a point near k = (0.52, 0, −0.06), is weak: its Kane energy 2|p|²/m is 0.77 eV, as a mean over polarisations. The first transition at that point whose mean Kane energy is 1 eV or more lies 0.89 eV higher.", "Some polarisation reaches 1 per μm at 1.94 eV, and at 2.16 eV all of them do, a spread of 0.22 eV. The first polarisation lies perpendicular to the bc plane and the last along b, 90° apart.", "Up to 9 eV, the mean ε₂, smoothed by 0.1 eV, has a peak of 24 at 3.4 eV.", "Light of 589 nm lies above the direct gap, so the index there is the real part of a complex one, which we haven't tested and which can change fast with the wavelength. The mean index rises by 0.7753 from 656 to 486 nm, for an Abbe number of 4.2, which doesn't count, since the crystal absorbs at or near those wavelengths.", "Sunlight (AM1.5G) offers 40.7 mA/cm² above the band gap of 1.19 eV, of which a film 500 nm thick on a mirror, with no reflection at its front, absorbs 14.6 by direct transitions. With only the radiative loss of a perfect absorber with that gap, a film's efficiency would be 11.6%. With so indirect a gap a real film also absorbs with a phonon's help, as silicon does, and could be far more efficient.", "Spin–orbit coupling, which is left out, narrows the least direct gap by 0.53 eV, and may move the onsets by as much. The absorption at 589 nm could then be much stronger. A solar cell's efficiency could be far from this one."]}, "run_times": {"this_property": ["HSE06 single point with band energies (8 atoms, 96 k-points, bands at 8 k-points): 31 s on 16 vCPUs (Intel Xeon).", "HSE06 single point (8 atoms, 96 k-points): 30 s on 16 vCPUs (Intel Xeon).", "r²SCAN single point with independent-particle optics (8 atoms, 200 k-points, 100-point k-mesh for the optics, 72 bands, k·p interpolation between the k-points): 44 s on 4 vCPUs (Intel Xeon).", "r²SCAN single point with independent-particle optics (8 atoms, 200 k-points, 1 k-point for the optics, 14 empty bands): 22 s on 4 vCPUs (Intel Xeon).", "Together these used 21 vCPU-minutes."]}}